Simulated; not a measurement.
{"formula": "Ca5Ta4O15", "space_group": "P-3m1", "property": "spin–orbit splittings at the band edges", "method": {"name": "r²SCAN with spin–orbit coupling", "program": "dft", "known_error": "In our tests on 11 semiconductors with no atom heavier than tellurium, r²SCAN's split-off energies were typically 5% under the measured ones (in Carrier and Wei, arXiv:cond-mat/0403409), while its gaps are usually too narrow, and its spin splittings have had only one test against measurement (Sakano et al., arXiv:1205.3005)."}, "notes": ["The bands, and so the gap, were made self-consistent with spin–orbit coupling, with no atom moved.", "The crystal has an inversion, which with time reversal keeps every level twofold, so no band's spins are split.", "The remaining notes are on the crystal's structure and ground state.", "In a wide-gap oxide of Ti, V, Nb, Ta, Mo or W, the gap in r²SCAN is typically 0 to 15% below the measured edge of absorption, by our tests.", "With spin–orbit coupling a gap in r²SCAN is usually too narrow, so it needn't be nearer the real one than the gap without."], "structure": {"cell": {"a": 5.575, "c": 11.34}, "sites": [["Ca", "1a", 0, 0, 0], ["Ca", "2d", "1/3", "2/3", 0.2385], ["Ca", "2d", "1/3", "2/3", 0.5463], ["Ta", "2c", 0, 0, 0.319], ["Ta", "2d", "1/3", "2/3", 0.8951], ["O", "3e", 0.5, 0, 0], ["O", "6i", 0.1625, 0.8375, 0.8058], ["O", "6i", 0.1723, 0.8277, 0.3941]], "relaxed_in": "r²SCAN", "starting_structure": "a calculated one from the Materials Project"}, "values": {"r²SCAN_gap_without_the_coupling_eV": 3.6, "r²SCAN_gap_with_the_coupling_eV": 3.48, "valence_top_at": "A", "conduction_bottom_at": "Γ", "valence_spin_splitting_meV": 0, "valence_spin_splitting_coefficient_α_eV_Å": 0, "conduction_split_off_energy_eV": 0.35, "conduction_spin_splitting_meV": 0, "conduction_spin_splitting_coefficient_α_eV_Å": 0}, "ground_state": {"method": "r²SCAN", "program": "dft", "energy_above_hull_meV_per_atom": 90, "magnetic_order": "none"}, "notes_on_the_results": {"notes": ["Without the coupling, the conduction edge at Γ has three levels within 65 meV. With it, the second pair of levels there lies 104 meV higher than the first, and the third 409 meV higher. That fits one threefold level which the crystal field has split, with a split-off energy of 353 meV, though the levels' orbitals weren't examined.", "Without the coupling, the valence edge isn't a threefold level that lies clear of the other bands, so it gets no split-off energy.", "The remaining notes are on the crystal's structure and ground state.", "Another structure of this formula, one built by analogy with a form of Sr₅Ta₄O₁₅, in space group P-3c1, lies 88 meV per atom below the crystal."]}, "run_times": {"this_property": ["r²SCAN+SOC single point with band energies (24 atoms, 36 k-points, with a search for the band edges over many further k-points): 20 s on 16 vCPUs (AMD EPYC)."]}}